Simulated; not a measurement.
{"formula": "Pd3B", "space_group": "P6_322", "property": "Bader charges", "method": {"name": "r²SCAN, with Bader's analysis of the density", "program": "our DFT code", "known_error": "In our tests on over 100 crystals, our DFT code's and VASP's mean charges of an element differed by 0.01 e in the median, and by about 0.3 e at most, in perchlorates, where our DFT code's match a calculation with all the electrons."}, "notes": ["A Bader charge is not an oxidation state: in a salt it's usually smaller, and in an alloy it also counts how the atoms share the space.", "Our own script averages the atoms' charges, and gives any maximum of the density on a bond between two like atoms of a non-metal or metalloid to those atoms.", "Electrons between the atoms, as in an electride, count as an atom's unless the density has a maximum there."], "structure": {"cell": {"a": 5.043, "c": 4.821}, "sites": [["Pd", "6g", 0.3221, 0, 0], ["B", "2c", "1/3", "2/3", 0.25]], "relaxed_in": "r²SCAN", "starting_structure": "a calculated one from the Alexandria database"}, "values": {"mean_charges_e": {"Pd": -0.1, "B": 0.29}, "mean_basin_volumes_Å3": {"Pd": 15.7, "B": 6.1}}, "ground_state": {"method": "r²SCAN", "program": "our DFT code", "energy_above_hull_meV_per_atom": 14, "magnetic_order": "none"}, "notes_on_the_results": {"notes": ["The remaining notes are on the crystal's structure and ground state.", "The crystal lies 14 meV per atom above another structure of this formula, a measured one (COD 1511295) in space group Pnma."]}, "run_times": {"this_property": ["Our DFT code, r²SCAN single point with Bader charges (8 atoms, 10×10×10 k-mesh): 28 s on 4 vCPUs (AMD EPYC)."]}}